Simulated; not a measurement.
{"formula": "Cu3(AsO4)2", "space_group": "P-1", "property": "vacancy", "of": {"defect": "As vacancy", "charge": 0}, "method": {"name": "r²SCAN supercell, relaxed in a fixed cell", "program": "dft", "known_error": "In 25 pure metals the vacancy's energy was 0.3 eV from the measured one on average and up to 1.1 eV off, and five vacancies other than O's in compounds with a gap were 0.2 to 1.1 eV too low; no alloy or metallic compound was checked, and of magnetic compounds only two oxides, whose O vacancies were 0.3 and 0.9 eV too high."}, "notes": ["It is in an antiferromagnetic supercell of 104 atoms that repeats every 11.0 Å.", "In the compound the chemical potential of As is at most its element's, and wherever it is lower, the vacancy costs less by as much.", "Only the neutral defect was calculated, though in a crystal with a gap a charged one may cost less.", "The remaining notes are on the crystal's structure and ground state.", "r²SCAN can choose the wrong magnetic order, or give one to a crystal that really has none."], "caution": "Some of these results are doubtful; see the notes after them.", "values": {"formation_energy_with_its_atom_put_in_its_element_eV": 7.44, "the_same_with_no_atom_moved_eV": 11.12, "element_as": "black As (space group Cmce, not its usual form)", "change_of_net_moment_muB": 1.0}, "structure": {"cell": {"a": 5.038, "b": 5.499, "c": 6.344, "alpha": 71.34, "beta": 86.68, "gamma": 68.29}, "sites": [["Cu", "1a", 0, 0, 0], ["Cu", "2i", 0.2623, 0.1997, 0.3288], ["As", "2i", 0.3616, 0.346, 0.7825], ["O", "2i", 0.1426, 0.6635, 0.6392], ["O", "2i", 0.2157, 0.2127, 0.0236], ["O", "2i", 0.315, 0.6551, 0.1607], ["O", "2i", 0.3789, 0.1232, 0.6379]], "relaxed_in": "r²SCAN", "starting_structure": "a calculated one from the Materials Project"}, "ground_state": {"method": "r²SCAN", "program": "dft", "energy_above_hull_meV_per_atom": 0, "magnetic_order": "antiferromagnetic"}, "notes_on_the_results": {"notes": ["Those differ slightly, which adds to the error of any difference between the runs, and can by itself fail a check.", "Relaxing moves the nearest atoms: 4 O by between 1.07 Å inwards and 0.34 Å outwards. That counts only the distance from the site, and the whole move is up to 1.81 Å. The distances that shorten by 0.4 Å or more, to under 3.6 Å, are 1 Cu–O from 2.97 to 1.86 Å, 1 Cu–O from 2.50 to 1.96 Å, 2 O–O from 2.77 to 1.35 Å, 1 As–Cu from 3.54 to 2.96 Å, 1 Cu–Cu from 4.11 to 3.26 Å, 1 Cu–Cu from 4.30 to 3.29 Å and 16 more, which may include new bonds. Further out, 2 Cu move by 0.6 to 0.9 Å.", "The crystal's gap in r²SCAN is 1.43 eV, and the vacancy leaves 2.0 electrons in it, about 0.5 eV above the valence band. Its empty levels lie down to about 0.2 eV under the conduction band, and further filled levels lie up to about 0.3 eV above the valence band.", "A learned potential (PET-OMat) gave DFT its first guess. It also pushed the atoms around this vacancy to look for other minima, and the lowest that it reached in that way led DFT to a higher form. Ten further starting structures for DFT had a new bond or two between the vacancy's anions, or one anion moved into the empty site. One of the second kind gave the lowest form. Also relaxed: the same site from a starting structure with bonded anions, 0.12 eV higher (its largest move is O's 1.76 Å, its shortest new contact is O–O at 1.23 Å and its highest filled level lies about 0.6 eV above the valence band); the same site from a starting structure with an anion in the empty site, 0.43 eV higher (its largest move is O's 1.77 Å, its shortest new contact is O–O at 1.27 Å and its highest filled level lies about 0.6 eV above the valence band); the same site from a starting structure with bonded anions, 0.65 eV higher (its largest move is O's 1.56 Å, its shortest new contact is O–O at 1.21 Å and its highest filled level lies about 1.2 eV above the valence band); the same site from a pushed guess, 0.71 eV higher; the same site from a starting structure with bonded anions, 0.76 eV higher; the same site from a starting structure with bonded anions, 0.91 eV higher; the same site from its first guess, 0.92 eV higher; the same site from a starting structure with bonded anions, 1.00 eV higher; the same site from a starting structure with an anion in the empty site, 1.16 eV higher; the same site from a starting structure with bonded anions, 1.96 eV higher; the same site from the undistorted crystal, 2.62 eV higher.", "The remaining notes are on the crystal's structure and ground state.", "Without a U, the gap in r²SCAN of a compound with moments on an open d shell can be several times too narrow."]}, "run_times": {"this_property": ["The learned potential PET-OMat, relaxations of a supercell with a vacancy (103 atoms, 1 defect position): 2.4 min on 16 vCPUs (Intel Xeon).", "r²SCAN relaxation in a fixed cell, 13 runs (8 k-points, spin-polarised): from 2.2 min (104 atoms, 5 steps) to 18 min (103 atoms, 25 steps) on 16 vCPUs, summing to 86 min.", "r²SCAN single point, 10 runs (103 atoms, spin-polarised): from 2.2 min to 14 min (both of those: 8 k-points) on 16 vCPUs, summing to 39 min.", "r²SCAN single point, 2 runs (26 atoms, spin-polarised): 40 s (72 k-points) and 41 s (32 k-points) on 4 vCPUs (Intel Xeon).", "r²SCAN relaxation in a fixed cell, with its SCF unconverged (103 atoms, 8 k-points, spin-polarised, 7 steps): 48 min on 16 vCPUs (AMD EPYC).", "r²SCAN relaxation in a fixed cell (103 atoms, 8 k-points, spin-polarised, 16 steps): 3.0 h on 32 vCPUs (Intel Xeon).", "r²SCAN relaxation in a fixed cell (103 atoms, 8 k-points, spin-polarised, 18 steps): 84 min on 16 vCPUs (Intel Xeon).", "Together these used 166 vCPU-hours.", "Its runs, timed or not, include those on the perfect crystal, but not any shared ones behind its element's energy."]}}